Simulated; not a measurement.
{"formula": "Na2UMoO6", "space_group": "P2_1/c", "property": "refractive index and optical absorption", "method": {"name": "r²SCAN+U by independent particles, moved to HSE06's gap, without excitons, local fields, phonons or spin–orbit coupling", "program": "dft", "known_error": "We have no test on magnets, and in our tests on 54 other crystals with direct gaps over 1.2 eV, it missed the refractive index measured below the gap by 3% on average."}, "notes": ["In a magnet one shift for all transitions is crude, and those within an ion's own shell, which colour many such crystals, are missing. With uranium, spin–orbit coupling could lower the edge by anything from almost nothing to about 1.2 eV, and no value from this spectrum is corrected for that. If p, d or f levels of uranium form a band edge, spin–orbit coupling mixes them, which can brighten a weak or forbidden transition, though not one that parity forbids, and can shrink the spread between polarisations. r²SCAN+U misplaces the f levels of uranium, so the transitions from or to them are unreliable.", "Spin–orbit coupling, which is left out, may change the gap and this spectrum.", "The onsets share the error of HSE06's gap. In our one test on a magnet of a 4d or 5d metal HSE06's gap was about 2 eV wider than the measured one, and in 44 magnetic insulators of 3d metals it missed by 0.7 eV on average.", "Coordinates of k are in the reciprocal axes of the conventional cell.", "The remaining notes are on the crystal's structure and ground state.", "The gap in r²SCAN+U may be too narrow, but a U on Mo or W can also open a gap in a crystal that is really a metal.", "r²SCAN+U can choose the wrong magnetic order, or give one to a crystal that really has none."], "caution": "Some of these results are doubtful; see the notes after them.", "values": {"refractive_index_at_long_wavelengths": 2.49, "electronic_permittivity": 6.18, "refractive_index_at_589_nm": 2.66, "refractive_index_at_589_nm_by_polarisation": {"at 4° from a": 2.36, "along b": 2.4, "nearly perpendicular to the ab plane": 3.15}, "birefringence_at_long_wavelengths": 0.058, "birefringence_at_589_nm": 0.792, "abbe_number": null, "onset_of_direct_absorption_at_1_per_μm_eV": 1.23, "onset_above_band_gap_eV": 0.53, "onset_of_direct_absorption_at_10_per_μm_eV": 1.74, "direct_absorption_at_589_nm_per_μm": 16, "efficiency_of_an_ideal_solar_cell_0.5_μm_thick_by_direct_absorption_percent": 15.2}, "structure": {"cell": {"a": 5.595, "b": 5.681, "c": 9.727, "beta": 124.94}, "sites": [["Na", "4e", 0.2425, 0.0348, 0.7499], ["U", "2a", 0, 0, 0], ["Mo", "2d", 0.5, 0, 0.5], ["O", "4e", 0.154, 0.2095, 0.4542], ["O", "4e", 0.2577, 0.7132, 0.4538], ["O", "4e", 0.3439, 0.0258, 0.2574]], "relaxed_in": "r²SCAN+U (U = 1 eV on uranium and 2.7 eV on Mo)", "starting_structure": "a calculated one from the Alexandria database"}, "ground_state": {"method": "r²SCAN+U", "program": "dft", "energy_above_hull_meV_per_atom": 81, "magnetic_order": "ferromagnetic"}, "notes_on_the_results": {"notes": ["Every transition is moved up by 0.34 eV, which makes the least direct gap 1.13 eV, as in HSE06. The band gap in HSE06 is 0.71 eV, and without phonons nothing is absorbed between the two.", "The transition across r²SCAN+U's least direct gap, at the zone-boundary point k = (0.5, 0.5, −0.5), is weak: its Kane energy 2|p|²/m is 0.02 eV, as a mean over polarisations. Several states lie at each end, and the Kane energy is summed over those at one end. No transition at that point up to 3.0 eV higher has a mean Kane energy of 1 eV.", "Some polarisation reaches 1 per μm at 1.13 eV, and at 1.49 eV all of them do, a spread of 0.36 eV. The first polarisation lies along b and the last perpendicular to the ab plane, 90° apart.", "Up to 8 eV, the mean ε₂, smoothed by 0.1 eV, has peaks of 4.0 at 2.2 eV, 4.4 at 4.1 eV, 4.9 at 5.2 eV and 4.9 at 6.3 eV.", "Light of 589 nm lies above the direct gap, so the index there is the real part of a complex one, which we haven't tested and which can change fast with the wavelength. The mean index doesn't rise from 656 nm to 486, where it is 2.66 and 2.02, so it has no Abbe number.", "Sunlight (AM1.5G) offers 60.4 mA/cm² above the band gap of 0.71 eV, of which a film 500 nm thick on a mirror, with no reflection at its front, absorbs 39.5 by direct transitions. With only the radiative loss of a perfect absorber with that gap, a film's efficiency would be 15.2%. With so indirect a gap a real film also absorbs with a phonon's help, as silicon does, and could be far more efficient.", "HSE06 can hold up moments and open a false gap in a compound of a 4d or 5d metal that is really a metal, as many ruthenates and molybdates are.", "The remaining notes are on the crystal's structure and ground state.", "The gap depends on the magnetic order: on the k-points of the final runs in r²SCAN+U, an order with opposed spins at +3.1 meV per Mo has a gap about 0.5 eV wider than the given order's."]}, "run_times": {"this_property": ["HSE06 single point with band energies, 2 runs (20 atoms, 36 k-points, bands at 8 k-points, spin-polarised): 4.8 to 5.4 min each on 16 vCPUs.", "PBEsol+U single point, 2 runs (20 atoms, 12 k-points, spin-polarised): 22 to 28 s each on 4 vCPUs (Intel Xeon).", "PBEsol+U search for the lowest filling of the orbitals (20 atoms, 12 k-points, spin-polarised, light settings): 2.5 min on 4 vCPUs (Intel Xeon).", "r²SCAN+U single point with independent-particle optics, 2 runs (20 atoms, 192 k-points, spin-polarised): 1.7 min (1 k-point for the optics, 60 empty bands) and 21 min (91 empty bands, k·p interpolation between the k-points) on 16 vCPUs (Intel Xeon).", "Together these used 9.1 vCPU-hours."]}}